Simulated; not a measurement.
{"material": "amorphous Ta₀.₇Si₀.₃O₁.₄₃N₀.₆₁ on InAlAs₂", "family": "amorphous insulators on silicon, germanium and other cubic channels", "design": {"channel": "InAlAs2", "host": "Ta", "guest": "Si", "share": 0.3, "nitrogen": 0.3}, "what": "one cell of amorphous Ta₀.₇Si₀.₃O₁.₄₃N₀.₆₁", "formula": "Ta24N20O50Si10", "method": "Quenched from the melt with the learned potential PET-MAD, which also gave the vibrations, and relaxed with its cell in r²SCAN (our DFT code). The gap with vibrations is from one snapshot, so its difference from the gap at rest is noisy. A gap is at Γ. It passes over one filled level for every 20 anions, and up to as many empty ones that are spread over fewer than ten atoms. The optical permittivity is from r²SCAN in VASP.", "check_against_measurements": {"summary": "This method failed its check, against internal photoemission from one group on 12 channels and photoemission from seven groups on silicon. Between channels, a change in the insulator's conduction edge over the channel's valence edge was 0.68 eV off (root mean square), where 0.5 was allowed and predicting no change gives 0.70. A change of insulator was 0.69 eV off for electrons, against 0.64, and 0.87 for holes, against 0.92. Without silica, both were about twice as far off as predicting no change. Against internal photoemission, the conduction edges of insulators other than silica lay 0.5 eV too low on silicon, on average, and 0.5 eV too high on germanium. Barriers for holes were 0.7 eV too high on average, and Al₂O₃'s and HfO₂'s on silicon 0.9 to 2.3 eV too high. Nine of the alloy channels weren't compared, SiGe among them. The channel's gap, which the barrier for electrons subtracts, is unchecked, as are the density, the permittivity and the bonds.", "properties": {}}, "caveats": ["By our own rule, a cell is partly crystallised if its cations' strongest Bragg peak is over half a perfect crystal's. Glassy ones have 0.15 to 0.4 of it, and some lie between.", "The hybrid's gaps of these glasses can miss those of real films by about 2 eV either way. Silica's is 9.9 eV against a measured 8.9 (Afanas'ev and Stesmans, 2000)."], "quench_ps": 14.4, "partly_crystallised": false, "density_g_cm3": 6.298, "optical_permittivity_zz": 4.221, "gap_ev": {"r2scan": 2.983, "hse06": 3.835, "dielectric_dependent_pbe0": 4.484, "dielectric_dependent_pbe0_with_vibrations": 4.504}, "cations": {"Si": {"anions_around": 4.0, "median_bond_angstrom": 1.654}, "Ta": {"anions_around": 5.583, "median_bond_angstrom": 1.97}}, "largest_force_left_ev_angstrom": 0.044, "structure_from_learned_potential": {"lattice_angstrom": [[11.461, 0.0, 0.0], [0.0, 11.461, 0.0], [0.0, 0.0, 11.461]], "sites_fractional": [["O", 0.1706, 0.184, 0.8638], ["O", 0.4479, 0.5453, 0.8701], ["O", 0.7644, 0.6459, 0.2607], ["O", 0.8871, 0.1296, 0.8953], ["N", 0.4119, 0.7347, 0.2559], ["O", 0.3878, 0.687, 0.6088], ["O", 0.3873, 0.9359, 0.1876], ["O", 0.2224, 0.5289, 0.6234], ["Ta", 0.496, 0.0956, 0.1406], ["O", 0.5933, 0.679, 0.1262], ["Ta", 0.2927, 0.2281, 0.967], ["O", 0.2286, 0.9278, 0.6883], ["N", 0.0227, 0.6542, 0.0292], ["Ta", 0.6961, 0.3029, 0.1321], ["Ta", 0.0131, 0.2358, 0.8218], ["O", 0.5874, 0.831, 0.5174], ["Si", 0.3382, 0.8555, 0.297], ["O", 0.533, 0.2594, 0.121], ["N", 0.7245, 0.0516, 0.7345], ["O", 0.2275, 0.6331, 0.1644], ["Si", 0.886, 0.8649, 0.512], ["Ta", 0.3599, 0.566, 0.2861], ["Ta", 0.8964, 0.9893, 0.7871], ["O", 0.5885, 0.9431, 0.1255], ["N", 0.066, 0.468, 0.1507], ["N", 0.0609, 0.6675, 0.7611], ["Ta", 0.8125, 0.5749, 0.5248], ["O", 0.3684, 0.8967, 0.434], ["O", 0.673, 0.1389, 0.2317], ["N", 0.7592, 0.9185, 0.2758], ["Si", 0.4815, 0.1705, 0.4281], ["O", 0.4452, 0.123, 0.2993], ["O", 0.1266, 0.778, 0.5581], ["N", 0.3831, 0.1047, 0.0205], ["Ta", 0.7652, 0.9695, 0.0915], ["N", 0.1987, 0.5031, 0.9325], ["Si", 0.6475, 0.5832, 0.2134], ["N", 0.8739, 0.8243, 0.1088], ["O", 0.6727, 0.4702, 0.8143], ["Si", 0.6871, 0.8085, 0.876], ["N", 0.5431, 0.3006, 0.4312], ["N", 0.2328, 0.6381, 0.407], ["O", 0.3904, 0.3244, 0.8792], ["Ta", 0.9578, 0.1739, 0.247], ["Ta", 0.088, 0.8259, 0.717], ["Si", 0.1028, 0.9555, 0.3536], ["Si", 0.0885, 0.6168, 0.1574], ["N", 0.4055, 0.5163, 0.4518], ["O", 0.7824, 0.7008, 0.8808], ["O", 0.0128, 0.3086, 0.972], ["Ta", 0.9226, 0.7665, 0.9553], ["O", 0.1695, 0.0132, 0.4666], ["Ta", 0.5183, 0.4075, 0.798], ["Ta", 0.6257, 0.9754, 0.6202], ["N", 0.6448, 0.5973, 0.5847], ["N", 0.0145, 0.8872, 0.8676], ["O", 0.0709, 0.0449, 0.2525], ["O", 0.7363, 0.3089, 0.9791], ["O", 0.0542, 0.3756, 0.7389], ["O", 0.8956, 0.4969, 0.8969], ["O", 0.5885, 0.2517, 0.8004], ["O", 0.3731, 0.1397, 0.5171], ["Ta", 0.5619, 0.4531, 0.4734], ["Si", 0.1614, 0.3669, 0.2073], ["O", 0.5, 0.4212, 0.6424], ["N", 0.8768, 0.1369, 0.3834], ["O", 0.9997, 0.1044, 0.7174], ["O", 0.1948, 0.8582, 0.3008], ["O", 0.0821, 0.2774, 0.2814], ["Si", 0.8108, 0.4448, 0.7989], ["Ta", 0.5503, 0.7204, 0.6236], ["O", 0.6399, 0.822, 0.7354], ["O", 0.5523, 0.5432, 0.3106], ["O", 0.8603, 0.511, 0.6798], ["O", 0.7738, 0.9576, 0.5121], ["O", 0.2258, 0.2925, 0.1019], ["O", 0.3603, 0.7422, 0.0059], ["Ta", 0.0778, 0.6908, 0.43], ["O", 0.8344, 0.3037, 0.7802], ["N", 0.9841, 0.8705, 0.3943], ["Ta", 0.3096, 0.9895, 0.5554], ["N", 0.0008, 0.5617, 0.5131], ["Ta", 0.7362, 0.0595, 0.3648], ["O", 0.4069, 0.5114, 0.1222], ["O", 0.8804, 0.0761, 0.1233], ["O", 0.6636, 0.0982, 0.9999], ["O", 0.0147, 0.6791, 0.2652], ["O", 0.6821, 0.4633, 0.1491], ["Ta", 0.7181, 0.1768, 0.8637], ["Ta", 0.3359, 0.5767, 0.9915], ["Ta", 0.8568, 0.783, 0.2748], ["Ta", 0.0633, 0.5301, 0.6693], ["O", 0.2616, 0.4256, 0.2834], ["Si", 0.309, 0.5927, 0.5295], ["O", 0.7426, 0.466, 0.4302], ["O", 0.5691, 0.8045, 0.9472], ["N", 0.8366, 0.7312, 0.4649], ["O", 0.8486, 0.2916, 0.1953], ["O", 0.4669, 0.9813, 0.6505], ["Ta", 0.482, 0.8006, 0.1041], ["O", 0.5959, 0.081, 0.477], ["Ta", 0.0424, 0.4745, 0.9802], ["N", 0.7853, 0.9143, 0.9198], ["N", 0.9356, 0.8821, 0.6507]]}, "structure_after_r2scan": {"lattice_angstrom": [[11.218, -0.129, 0.024], [-0.129, 11.759, 0.044], [0.024, 0.044, 11.401]], "sites_fractional": [["O", 0.1688, 0.1862, 0.8696], ["O", 0.4478, 0.5428, 0.8667], ["O", 0.7628, 0.6492, 0.2596], ["O", 0.886, 0.1314, 0.892], ["N", 0.4125, 0.7354, 0.2578], ["O", 0.3863, 0.6855, 0.6135], ["O", 0.3886, 0.9314, 0.1868], ["O", 0.2203, 0.5284, 0.6258], ["Ta", 0.498, 0.0908, 0.1411], ["O", 0.5909, 0.6782, 0.121], ["Ta", 0.2901, 0.2301, 0.9752], ["O", 0.2315, 0.9271, 0.6918], ["N", 0.0176, 0.6515, 0.0309], ["Ta", 0.6974, 0.309, 0.1352], ["Ta", 0.0135, 0.2387, 0.8189], ["O", 0.5862, 0.8262, 0.5196], ["Si", 0.3397, 0.8531, 0.2989], ["O", 0.536, 0.2543, 0.1283], ["N", 0.7253, 0.0512, 0.7339], ["O", 0.2272, 0.6304, 0.1647], ["Si", 0.8864, 0.8642, 0.5124], ["Ta", 0.3608, 0.5681, 0.2857], ["Ta", 0.9013, 0.9919, 0.788], ["O", 0.5893, 0.9411, 0.1217], ["N", 0.0602, 0.4696, 0.1553], ["N", 0.0574, 0.6697, 0.7594], ["Ta", 0.8126, 0.5769, 0.5211], ["O", 0.3707, 0.8981, 0.4337], ["O", 0.6775, 0.1281, 0.2255], ["N", 0.7575, 0.917, 0.273], ["Si", 0.4827, 0.1688, 0.4296], ["O", 0.448, 0.1162, 0.302], ["O", 0.1276, 0.7875, 0.5544], ["N", 0.3788, 0.107, 0.0265], ["Ta", 0.7688, 0.973, 0.0916], ["N", 0.1965, 0.5045, 0.9306], ["Si", 0.6472, 0.5834, 0.2065], ["N", 0.8838, 0.8322, 0.1094], ["O", 0.672, 0.4667, 0.8162], ["Si", 0.6893, 0.8109, 0.8766], ["N", 0.5387, 0.301, 0.4265], ["N", 0.2339, 0.6403, 0.4101], ["O", 0.3885, 0.3261, 0.8859], ["Ta", 0.9609, 0.1721, 0.2475], ["Ta", 0.088, 0.8249, 0.7177], ["Si", 0.1036, 0.9567, 0.3509], ["Si", 0.0845, 0.615, 0.1592], ["N", 0.4061, 0.5201, 0.4532], ["O", 0.7812, 0.7035, 0.8863], ["O", 0.0099, 0.3123, 0.9694], ["Ta", 0.9257, 0.768, 0.9566], ["O", 0.1683, 0.0121, 0.4659], ["Ta", 0.5152, 0.4062, 0.7962], ["Ta", 0.6276, 0.9715, 0.6207], ["N", 0.6454, 0.5967, 0.5849], ["N", 0.0188, 0.8889, 0.8662], ["O", 0.0769, 0.0486, 0.2514], ["O", 0.7371, 0.302, 0.9824], ["O", 0.0542, 0.3742, 0.7332], ["O", 0.8972, 0.4973, 0.8896], ["O", 0.5854, 0.2534, 0.8002], ["O", 0.3737, 0.1368, 0.5211], ["Ta", 0.5609, 0.4499, 0.4706], ["Si", 0.1572, 0.3722, 0.2119], ["O", 0.4995, 0.4156, 0.6381], ["N", 0.8783, 0.1311, 0.384], ["O", 0.005, 0.1078, 0.7168], ["O", 0.1931, 0.858, 0.3007], ["O", 0.0803, 0.2802, 0.2881], ["Si", 0.8105, 0.4402, 0.7949], ["Ta", 0.5529, 0.7176, 0.6277], ["O", 0.6464, 0.8222, 0.7349], ["O", 0.55, 0.5401, 0.3048], ["O", 0.8587, 0.5048, 0.6737], ["O", 0.7729, 0.9531, 0.5088], ["O", 0.2218, 0.299, 0.1069], ["O", 0.3577, 0.7389, 0.0047], ["Ta", 0.079, 0.6964, 0.4306], ["O", 0.832, 0.303, 0.7788], ["N", 0.9818, 0.8728, 0.3909], ["Ta", 0.3093, 0.9875, 0.5555], ["N", 0.0025, 0.5673, 0.5146], ["Ta", 0.7347, 0.0545, 0.3638], ["O", 0.4063, 0.5113, 0.1217], ["O", 0.8875, 0.0788, 0.1177], ["O", 0.6597, 0.0927, 0.995], ["O", 0.0148, 0.6805, 0.2667], ["O", 0.6875, 0.4682, 0.1422], ["Ta", 0.7145, 0.1756, 0.8607], ["Ta", 0.3372, 0.5773, 0.991], ["Ta", 0.8562, 0.7863, 0.2719], ["Ta", 0.0586, 0.5311, 0.6725], ["O", 0.2582, 0.4318, 0.2891], ["Si", 0.3094, 0.5927, 0.5322], ["O", 0.7408, 0.4682, 0.4273], ["O", 0.5663, 0.8062, 0.9443], ["N", 0.8374, 0.7324, 0.4667], ["O", 0.8495, 0.2882, 0.2002], ["O", 0.4674, 0.9791, 0.6511], ["Ta", 0.4821, 0.8005, 0.1023], ["O", 0.5978, 0.083, 0.4795], ["Ta", 0.0395, 0.4736, 0.9825], ["N", 0.7887, 0.9144, 0.9207], ["N", 0.9342, 0.8845, 0.6522]]}, "run_times": ["r²SCAN and HSE06 on the channel's crystal in our DFT code (8 atoms): 322 s on 16 vCPUs (Intel Xeon).", "melt, quench and vibrations of the glass with PET-MAD, 6 runs (104 atoms): 2,142 to 2,829 s each on 4 vCPUs (AMD EPYC).", "r²SCAN relaxation of the glass in our DFT code, 6 runs (104 atoms): 184 to 1,040 s each on 16 vCPUs (AMD EPYC, Intel Xeon).", "levels of the glass in our DFT code, once with HSE06 and twice with dielectric-dependent PBE0, 6 runs (104 atoms): 223 to 390 s each on 16 vCPUs (AMD EPYC, Intel Xeon).", "melt and quench of the insulator on the channel with PET-MAD, 10 runs (242 atoms): 664 to 1,554 s each on 16 vCPUs (AMD EPYC, Intel Xeon).", "r²SCAN relaxation of the stack in our DFT code, 10 runs (242 atoms): 220 to 844 s each on 16 vCPUs (AMD EPYC, Intel Xeon)."]}